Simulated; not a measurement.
{"material": "amorphous Si₁₀Se₉₀", "family": "infrared chalcogenide glasses", "design": {"base": "Se", "second": "Si", "second_percent": 10, "third": null, "third_percent": 0, "fourth": null, "fourth_percent": 0}, "nominal_atomic_percent": {"Se": 90.0, "Si": 10.0}, "method": "One cell of this glass, which learned potentials quenched from the melt and DFT then relaxed. One cell's values scatter about the glass's. The melts were cooled under a load, which was chosen to bring six trial glasses near their measured densities. So fast a quench leaves more disorder than a real glass has, and the composition may really crystallise or unmix. VASP then calculated the cells in r²SCAN+rVV10 at one k-point, without spin. A cell counts as relaxed if no force is over 0.15 eV/Å. A learned potential proposes how the ions follow a strain or a field, and directions in which it slides are pinned. That can leave one cell's modulus a fifth too high. The moduli are Voigt's averages, an upper bound. Neighbours are counted within 0.4 Å of the sum of their covalent radii but not across four-membered rings, and their means are over the atoms. The mean bond length averages each kind of bond's median. The formation energy is from the elements' crystals and molecules, whose runs had their own cutoff and k-meshes, with no correction. The electrons' responses are plain r²SCAN's. The spectrum is of independent electrons on a finer mesh, with the empty bands raised by HSE06's shift. Tauc's line is fitted where α is 100,000 to 400,000 per cm. The index is at 1550 nm, from that spectrum alone. The index leaves out the defects' absorption, below the Tauc gap or under 0.25 eV in r²SCAN. A nearly gapless cell's index can be a fifth from the others'.", "check_against_measurements": {"summary": "Against measurements on chalcogenide films and glasses, this method's mean error, and its root-mean-square error in a change, were: density 3% low and 4% (32 cases, and 1 with no value); Young's modulus 14% low and 20% (32 cases); index 7% high and 11% (18 cases); dielectric constant κ 4% high and 24% (8 cases, and 2 with no value); Tauc gap 22% low and 29% (27 cases). Over amorphous materials of all sorts, they were 1% high and 2% for 50 bond lengths, and 1% high and 13% for 53 coordination numbers. Between like materials the Tauc gap did no better than predicting no change. There were too few cases to judge dielectric constant κ. No formation energy or thermal conductivity was compared.", "properties": {"density": {"bar": "met", "least_change_taken_as_resolved": "10%"}, "Young's modulus": {"bar": "missed, with an error in a change of 20%, against a bar of 13% and 44% for predicting no change", "least_change_taken_as_resolved": "22%"}, "refractive index": {"bar": "missed, with an error in a change of 11%, against a bar of 3.5% and 22% for predicting no change", "least_change_taken_as_resolved": "13%"}, "mean bond length": {"bar": "missed, with an error in a change of 2.7% among films, against a bar of 2% and 22% for predicting no change", "least_change_taken_as_resolved": "4%"}, "mean coordination number": {"bar": "missed, with an error in a change of 13% (15% among films), against a bar of 10% and 69% for predicting no change", "least_change_taken_as_resolved": "17%"}}, "failed": {"Tauc gap, between like materials": "an error in a change of 29%, against a bar of 9% and 24% for predicting no change"}}, "atoms_in_the_cell": {"Se": 90, "Si": 10}, "density_g_per_cm3": 4.013, "youngs_modulus_gpa": 12.301, "mean_coordination": 2.2, "mean_bond_length_angstrom": 2.337, "formation_energy_ev_per_atom": -0.06, "static_dielectric_constant": 7.373, "refractive_index": 2.457, "bulk_modulus_gpa": 9.724, "shear_modulus_gpa": 4.771, "electronic_dielectric_constant": 6.099, "hse06_gap_between_levels_at_gamma_ev": 1.91, "failures": [], "structure_from_the_learned_potential": {"cubic_cell_side_angstrom": 14.486, "positions_angstrom": {"Se": [[12.466, 6.749, 5.235], [9.476, 12.04, 14.306], [2.439, 10.683, 13.73], [14.182, 5.096, 7.78], [13.27, 11.888, 14.335], [5.653, 9.501, 11.446], [13.926, 9.817, 11.332], [7.465, 3.172, 11.41], [11.342, 9.566, 3.108], [2.869, 4.499, 6.242], [5.296, 12.554, 9.357], [5.075, 6.525, 13.122], [7.071, 7.073, 9.172], [8.562, 14.39, 10.175], [3.798, 3.225, 2.927], [4.657, 6.868, 3.965], [14.416, 0.399, 12.155], [12.959, 12.693, 6.749], [5.93, 6.789, 7.11], [12.017, 0.968, 9.547], [2.501, 0.064, 9.203], [4.61, 3.565, 9.449], [4.598, 9.116, 3.435], [13.378, 2.246, 6.643], [1.134, 8.313, 3.69], [3.565, 1.2, 12.482], [1.264, 2.058, 8.769], [11.282, 2.469, 5.438], [13.545, 6.325, 0.411], [0.671, 9.983, 6.795], [9.138, 7.482, 12.957], [3.434, 11.938, 2.336], [1.386, 3.569, 13.895], [12.693, 3.038, 10.51], [11.773, 12.155, 8.688], [13.669, 6.337, 12.52], [11.957, 0.888, 0.222], [7.632, 14.319, 3.598], [0.216, 1.234, 5.004], [5.804, 12.711, 12.983], [8.48, 5.266, 8.804], [8.612, 5.398, 13.952], [1.871, 8.39, 13.452], [9.379, 5.758, 6.599], [5.133, 4.247, 13.675], [10.599, 0.221, 11.274], [1.887, 12.047, 4.053], [14.385, 2.871, 3.296], [11.793, 0.228, 2.53], [12.769, 4.08, 0.487], [12.357, 8.011, 11.634], [6.237, 6.121, 2.306], [3.553, 7.355, 0.219], [6.565, 3.634, 5.068], [8.181, 2.115, 9.476], [11.61, 9.838, 8.811], [6.745, 9.643, 0.483], [2.477, 11.583, 11.559], [11.036, 3.934, 2.107], [9.63, 14.15, 6.52], [1.175, 0.117, 0.93], [9.024, 10.972, 12.241], [7.162, 2.772, 1.33], [10.354, 8.409, 0.301], [4.602, 11.594, 6.028], [0.981, 11.595, 8.399], [14.394, 6.341, 3.914], [12.68, 11.636, 12.031], [7.78, 7.373, 5.832], [4.368, 14.095, 1.895], [2.611, 8.593, 6.777], [2.129, 13.371, 7.228], [8.821, 1.583, 2.522], [6.583, 13.406, 1.729], [2.892, 4.623, 10.695], [4.237, 1.289, 6.484], [0.268, 9.665, 1.962], [4.401, 10.633, 8.124], [12.167, 4.648, 8.913], [8.21, 10.918, 8.325], [0.227, 7.068, 9.138], [6.154, 10.292, 4.787], [14.231, 11.684, 3.078], [2.46, 7.442, 8.882], [10.982, 7.259, 3.51], [11.175, 13.011, 5.188], [9.495, 3.702, 12.659], [9.735, 9.395, 7.429], [9.157, 10.492, 3.164], [7.9, 12.573, 6.664]], "Si": [[5.989, 3.948, 2.895], [12.168, 2.367, 3.34], [8.916, 10.103, 0.925], [3.182, 2.846, 7.79], [1.523, 1.316, 13.51], [4.338, 3.14, 5.132], [13.793, 14.105, 14.204], [3.272, 3.464, 12.612], [4.731, 11.6, 11.319], [6.872, 10.688, 12.955]]}}, "structure_relaxed_by_dft": {"cubic_cell_side_angstrom": 14.514, "positions_angstrom": {"Se": [[12.463, 6.844, 5.164], [9.484, 12.077, 14.225], [2.392, 10.721, 13.788], [14.259, 5.096, 7.812], [13.228, 11.886, 14.306], [5.571, 9.487, 11.487], [13.993, 9.75, 11.368], [7.61, 3.193, 11.585], [11.412, 9.682, 3.062], [2.88, 4.532, 6.368], [5.308, 12.545, 9.359], [5.067, 6.531, 13.142], [7.114, 7.069, 9.312], [8.653, 14.436, 10.278], [3.717, 3.339, 2.991], [4.68, 6.946, 3.947], [14.371, 0.364, 12.176], [12.964, 12.73, 6.719], [5.913, 6.648, 7.31], [12.117, 1.004, 9.489], [2.546, 0.002, 9.218], [4.675, 3.502, 9.502], [4.653, 9.183, 3.393], [13.443, 2.244, 6.66], [1.152, 8.336, 3.593], [3.51, 1.209, 12.484], [1.292, 2.005, 8.858], [11.331, 2.446, 5.504], [13.495, 6.343, 0.362], [0.735, 9.952, 6.749], [9.158, 7.466, 13.01], [3.417, 12.058, 2.323], [1.294, 3.585, 13.838], [12.682, 3.077, 10.532], [11.828, 12.094, 8.659], [13.568, 6.327, 12.509], [11.936, 0.855, 0.273], [7.631, 14.27, 3.597], [0.219, 1.249, 4.978], [5.797, 12.717, 12.981], [8.676, 5.408, 8.992], [8.681, 5.398, 14.083], [1.877, 8.42, 13.551], [9.379, 5.828, 6.686], [5.056, 4.254, 13.704], [10.803, 0.14, 11.237], [1.868, 12.094, 4.059], [14.388, 2.893, 3.311], [11.794, 0.229, 2.588], [12.654, 4.118, 0.465], [12.308, 8.055, 11.59], [6.25, 6.141, 2.307], [3.617, 7.435, 0.253], [6.546, 3.654, 5.063], [8.31, 2.15, 9.631], [11.717, 9.787, 8.747], [6.794, 9.66, 0.457], [2.442, 11.651, 11.618], [10.982, 3.95, 2.16], [9.623, 14.141, 6.595], [1.152, 0.125, 0.909], [9.003, 10.995, 12.174], [7.058, 2.694, 1.352], [10.42, 8.474, 0.233], [4.631, 11.644, 5.994], [1.008, 11.523, 8.409], [14.406, 6.377, 3.904], [12.774, 11.631, 11.962], [7.717, 7.337, 5.978], [4.368, 14.193, 1.841], [2.69, 8.614, 6.717], [2.091, 13.345, 7.243], [8.758, 1.579, 2.545], [6.553, 13.397, 1.726], [2.952, 4.645, 10.661], [4.217, 1.298, 6.49], [0.272, 9.708, 1.897], [4.427, 10.644, 8.083], [12.224, 4.706, 8.915], [8.274, 10.885, 8.423], [0.312, 7.103, 9.116], [6.205, 10.371, 4.75], [14.275, 11.751, 3.026], [2.548, 7.445, 8.833], [11.047, 7.357, 3.381], [11.137, 13.012, 5.212], [9.646, 3.732, 12.811], [9.707, 9.288, 7.528], [9.224, 10.587, 3.107], [7.941, 12.508, 6.741]], "Si": [[5.94, 3.963, 2.897], [12.163, 2.386, 3.366], [8.972, 10.152, 0.872], [3.196, 2.816, 7.867], [1.46, 1.32, 13.506], [4.311, 3.187, 5.184], [13.775, 14.104, 14.24], [3.217, 3.478, 12.6], [4.697, 11.613, 11.329], [6.864, 10.689, 12.934]]}}, "run_times": ["melt and quench on a learned NEP in LAMMPS, and an anneal on PET-MAD-S 1.6, 6 runs (100 atoms): 737 to 1,144 s each on 4 vCPUs (AMD EPYC, Intel Xeon).", "r²SCAN+rVV10 relaxation in VASP, 6 runs (100 atoms): 300 to 2,582 s each on 16 vCPUs (AMD EPYC, Intel Xeon).", "r²SCAN response to a field in VASP, 4 runs (100 atoms): 976 to 1,307 s each on 16 vCPUs (Intel Xeon).", "r²SCAN+rVV10 force constants in VASP, 4 runs (100 atoms): 423 to 689 s each on 16 vCPUs (AMD EPYC, Intel Xeon).", "r²SCAN+rVV10 elastic constants in VASP, with no result: 985 s on 16 vCPUs (Intel Xeon).", "HSE06 levels in VASP, 4 runs (100 atoms): 182 to 258 s each on 16 vCPUs (AMD EPYC).", "r²SCAN optical spectrum in VASP, 4 runs (100 atoms): 387 to 825 s each on 16 vCPUs (AMD EPYC, Intel Xeon).", "r²SCAN+rVV10 elastic constants in VASP, 5 runs (100 atoms): 730 to 1,579 s each on 16 vCPUs (AMD EPYC, Intel Xeon)."]}